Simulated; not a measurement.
{"formula": "BaTaF7", "space_group": "Pa-3", "property": "point defect", "of": {"defect": "Eu on Ba's site", "site": ["Ba", "4b", 0.5, 0.5, 0.5]}, "method": {"name": "r²SCAN supercell at one k-point, searched from several starting structures in PBEsol, corrected for its size, and set against HSE06's band edges", "program": "VASP 6.6.1, with our DFT code for the band edges and the permittivity, and pydefect 0.10.1 for the correction", "known_error": "Levels of a 4f shell weren't checked against measurement, but in r²SCAN Eu's lay 1.1 and 2.9 eV nearer the valence band, in two crystals, than an empirical model of spectra puts them; formation energies were 0.5 eV off for Schottky and Frenkel pairs, nearly all in halides, and a like calculation of neutral oxygen vacancies was 0.8 eV off."}, "notes": ["The band edges are HSE06's, by our DFT code, 8.1 eV apart. Aligned by the mean electrostatic potential, HSE06's valence-band top lies 1.09 eV below r²SCAN's, and its conduction-band bottom 0.48 eV above r²SCAN's, whose gap is 6.49 eV with the supercell's settings. These values leave out spin–orbit coupling, which narrows the ground state's gap by 0.06 eV. Unless it is said below, a deep level stays put while those edges move, so its depth changes by that edge's shift.", "Each charge's spin was set by Hund's rule. Only the nearest neighbours are listed, so longer bonds may be left out.", "The remaining notes are on the crystal's structure and ground state.", "The gap of a halide in r²SCAN is typically 25 to 35% too narrow, by our tests."], "caution": "Some of these results are doubtful; see the notes after them.", "values": {"stable_charges": null, "transition_levels": null, "formation_energy_with_fermi_level_at_valence_band_top_eV": null, "formation_energy_with_fermi_level_in_mid_gap_eV": null}, "structure": {"cell": {"a": 9.908}, "sites": [["Ba", "4a", 0, 0, 0], ["Ba", "4b", 0.5, 0.5, 0.5], ["Ta", "8c", 0.2234, 0.2234, 0.2234], ["F", "8c", 0.3358, 0.3358, 0.3358], ["F", "24d", 0.0529, 0.1178, 0.2561], ["F", "24d", 0.1008, 0.1348, 0.7747]], "relaxed_in": "r²SCAN", "starting_structure": "a calculated one from the Materials Project"}, "ground_state": {"method": "r²SCAN", "program": "our DFT code", "energy_above_hull_meV_per_atom": 0, "magnetic_order": "none"}, "notes_on_the_results": {"notes": ["Charges from +3 to −1 were calculated, in a supercell of 72 atoms whose images lie 9.9 Å apart. There, at one mean-value k-point, away from Γ, VASP relaxed 20 defect structures with PBEsol, and then, with r²SCAN, the best at each charge that the defect held. A relaxation stops, often at its first step in the second functional, once it is predicted to gain under 4 meV more in the first or 8 meV in the second, and that gain is counted. One that runs out of steps may have up to 50 meV left. The size correction (after Kumagai and Oba) uses a static permittivity of 10.0. Of two sites it is on the one that is lowest at a charge of +1, by 0.42 eV in PBEsol. Its other charges were started only there, and on another site its levels may differ.", "The defect's levels aren't settled, since at a charge of +3 a run didn't finish or didn't settle.", "The study goes on without counting those runs of the defect, so none of the numbers below is settled. That leaves no calculated state at a charge of +3, though one there may be stable. It may lie far lower, so any formation energy below may be far too high, and any charge beyond those that were calculated is a guess. As the Fermi level rises through the gap, the defect's charge goes from +1 to 0. (+1/0) lies 4.48 eV above the valence-band top and 3.58 eV below the conduction-band bottom.", "At a charge of +1, with six unpaired electrons and 98% of the atoms' spin on one Eu, it has 10 F at 2.36 to 3.13 Å, where Ba had 14 F at 2.73 to 3.19 Å (of which 4 F are now 3.11 to 3.51 Å away), and lies 0.3 Å off the site. At a charge of 0, with seven unpaired electrons and 98% of the atoms' spin on one Eu, it has 14 F at 2.55 to 3.32 Å, where Ba had 14 F at 2.73 to 3.19 Å.", "Formation energy, not settled: −0.33 eV with the Fermi level in mid-gap (−4.36 eV at the valence-band top and 0.12 eV at the conduction-band bottom), under the conditions of growth that favour the defect most, with chemical potentials, counted from the elements at 0 K, of −7.22 eV for Eu and −7.82 eV for Ba, in equilibrium with solid EuTaF₇ (structure by analogy). Where the energy is below zero, the defect would form until it had moved the Fermi level.", "At a charge of 0 the defect can capture a hole from the valence-band top, which frees 4.48 eV. Its luminescence isn't settled, since its levels aren't, so these numbers are only for information. The atoms then move, by 4.6 amu^½ Å in mass-weighted distance, and give 1.18 eV to phonons, so the emission peaks at 3.30 eV. Of that relaxation, 0.53 eV is the correction for the cell's size, mostly for the ions' polarisation beyond it. The motion and its forces are only those within the cell. By the forces that set off that motion, the phonons' mean energy is 42 meV, and so the Huang–Rhys factor is 28. That makes the band 0.52 eV wide at half its height in the cold, and 0.64 eV at 300 K. The two states' parabolas cross 2.3 eV up, which is the classical barrier to capture without light. Any error in HSE06's gap passes into these energies.", "At a charge of +3 and +1 at least one starting structure didn't settle, or rearranged the whole cell, and is left out. Where Eu has a partly filled d or f shell, its levels are less sure, since r²SCAN misplaces such a shell. Spin–orbit coupling is left out, though it is strong in the f shell of Eu.", "The remaining notes are on the crystal's structure and ground state.", "Learned potentials relaxed some other structures of this formula and put them higher, and DFT didn't calculate them, so one may still be lower."]}, "run_times": {"this_property": ["Our DFT code, r²SCAN single point (72 atoms, 3×3×3 k-mesh): 11 s on 16 vCPUs (AMD EPYC).", "Our DFT code, HSE06 single point with band energies (72 atoms, 2×2×2 k-mesh, bands at 2 k-points): 5.7 min on 32 vCPUs (AMD EPYC).", "Our DFT code, r²SCAN single point with band energies (72 atoms, 3×3×3 k-mesh, bands at 4 k-points): 15 s on 16 vCPUs (AMD EPYC).", "Our DFT code, r²SCAN DFPT Γ-point phonons, permittivity and Born charges with their ground state (72 atoms, 3×3×3 k-mesh, further k-points of its own for the field's response): 5.8 min on 16 vCPUs (AMD EPYC).", "pydefect, finite-size charge corrections, 19 runs: 2 to 5 s each on 4 vCPUs, summing to 56 s.", "Its runs, timed or not, include those on the perfect crystal, and any on an element, but not those behind its hull of competing phases."]}}